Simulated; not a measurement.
{"film": "amorphous In₂O₃ (in cells of 150 atoms)", "defect": "one added H", "series": "Added H atoms in amorphous In₂O₃ (in cells of 150 atoms), from site to site", "method": "Plane-wave PAW DFT in our DFT code, at the one k-point (¼, ¼, ¼) and at the film's own fixed lattice. r²SCAN found the structures, with the middle of a smooth cutoff at 330 eV in the searches and then at 540 eV. HSE06, DD-PBE0 and HISS are single points at those structures, at 510 eV. DD-PBE0 has 1/ε∞ = 0.238 of exact exchange, by the film's calculated ε∞, and HISS is a double range-separated hybrid. An even number of electrons was relaxed without spin, and then tested for a lower magnetic state in r²SCAN, but in the hybrids only at saddles with a narrow gap. \"HSE06, relaxed\" is no single point, but has each structure converged again in HSE06. At each charge DFT relaxed starting structures about the site, and for a full shell that stayed there a learned potential proposed more. The lowest form at the site was taken, which needn't be the lowest in the cell. Where hops were searched, it then settled, step by step, into any lower minimum that it reaches with its electrons kept, either over less than 0.2 eV or, if that minimum is no hop away, by a way no higher than its lowest hop. Values are for the settled form unless they say otherwise. H was searched throughout one sphere, of radius 3.5 Å about an O, so its forms lie at different places. At +1 it's a hydroxyl. At −1 it was searched as H⁻ on metal, and separately as a hydroxyl beside two electrons that metals trap within 4.2 Å of the H, and a level takes the lower of those in each method unless it says otherwise. That second search mostly began by drawing two metals together as the O between them made way, or by making room for a lone pair on any Sn, Sb or Ge. It had no learned potential, hops or settling, so how fast its form arises is unknown, and charge 0 wasn't started from it. A formation energy has the Fermi level at the conduction edge, counts O from ½O₂ and H from ½H₂ at rest, and has Kumagai and Oba's correction for a charge's images. A level (q/q′) is the Fermi level at which those charges tie. Levels are counted from the same method's conduction edge in the perfect cell, with its atoms at rest, so a negative one is in the gap and a positive one in the band. That edge is at Γ, from a 2×2×2 mesh. Electrons that spread over more than a quarter of the atoms are the band's, and give no value. Atoms' shares and charges, lengths and harmonic wavenumbers are r²SCAN's. A free energy adds the ideal gas and three modes for each atom that comes or goes, and no other change in the film's vibrations or edges. To see whether the glass itself had relaxed, each full shell's form was undone, with any missing O put back in the best of up to 25 holes. A form one hop away wasn't, and may include such a gain. It's the end of one of the lowest few hops, and others may end lower. A metal counts as bonded to O and to H within 2.65 and 2.45 Å for In. A bond to O is broken or made if it passes that by 0.15 Å on both sides. Coordinates are in Å from the O, the vacant site, the H or the middle of two H.", "film's_making": "The film is modelled by 6 cubic and periodic cells of 150 atoms, with no surface and no hydrogen of their own. They're fully oxidised (In at +3), so no cation dopes them, and they have no carriers. A learned potential cooled each from a melt, at 30 K/ps from 1,900 to 700 K, at no pressure. 6 more of this film's cells were dropped for beginning to crystallise. r²SCAN relaxed the cells to zero pressure, though a cube keeps a shear stress, mostly of 1 to 2 GPa, and aged them: it put a vacancy (neutral, and +2) or a proton at each O, or a hydride beside each metal atom, relaxed, undid that and relaxed again, and kept forms that were over 0.04 eV lower with no O–O or metal–metal bond. A wider search can still find lower ones. A sputtered or ALD film isn't made so, and its structure may differ.", "known_errors": "A random sample of defects was repeated, across some tens of amorphous oxides of In or Sn with various other cations. At the same structures, 34 r²SCAN levels differed in VASP by 0.03 eV, and 70 formation energies by 0.05 (root mean squares; 2 and 4% of the gap). From each method's conduction edge, 136 levels lay on average 0.53 eV higher in r²SCAN than in the RPA with G₀W₀'s edge, and 0.38 higher in HSE06 (20 and 14% of G₀W₀'s gap). DD-PBE0's and HISS's differed from the RPA's by 2 and 4% of it (root mean squares), though their gaps are 19 and 23% wider. None of those was a one-electron level, or that of a hydroxyl's own search. At 16 sites in ten oxides with other cations than In, Ga and Zn, about 50% more starts were added to r²SCAN's search for a hydroxyl at −1. Fourteen kept their energy within 0.05 eV. One came out 0.09 eV higher, and one 0.74 lower, which lowers its level by about a third of r²SCAN's gap. The following tests are of the same methods in amorphous In–Ga–Zn oxides. At 34 sites r²SCAN's search was repeated with twice the effort and another seed. Of their 60 forms, 49 kept their energy within 0.05 eV. Seven came out lower, by up to 0.4 eV (about 30% of r²SCAN's gap), and four higher, by up to 0.75. Forms in five compositions were relaxed again in cells eight times as large, in r²SCAN at the lower cutoff and with no new search. Some bare vacancies then gave their electrons to the band, and fell by 0.4 to 1.5 eV (30% of r²SCAN's gap or more), so the small cell can hold forms that a film wouldn't. They were all three neutral ones whose filled level lay within 0.3 eV of the conduction edge, three of 13 from there to 0.7, and seven of nine at +1 within 0.6, but none of 13 deeper forms. With electrons kept at the defect, 39 levels moved by 0.05 eV (root mean square; 4% of that gap), and 81 formation energies by 0.06, but 20 others, in which more than five atoms move over 0.5 Å, by 0.18 (15%). Those tests were made before the hydroxyl was searched at −1. With about twice the starts its energy stayed within 0.05 eV at 17 of 24 sites, fell at six, by up to 0.3 eV (about 25% of r²SCAN's gap), and rose at one, by 0.4. A site then also starts from the whole cell's other minima, which lowered about one in eight, by a median of 0.3 eV and up to 1.2. Others may be missed by as much. In cells eight times as large, 20 forms with two electrons trapped beside one H were relaxed again too. Five of the nine whose filled level lay over r²SCAN's conduction edge or within 0.3 eV of it gave them to the band, but none of 11 deeper ones. With their electrons kept, their levels moved by 0.05 eV (root mean square; 3% of r²SCAN's gap). With the hydroxyl, 13 r²SCAN levels differed in VASP by 0.02 eV (2% of the gap), and 11 lay on average 0.57 eV over the RPA's, HSE06's 0.36 over, DD-PBE0's 0.04 under and HISS's 0.06 over (19, 12, 1 and 2% of G₀W₀'s gap). The correction for images puts its whole charge at the H, which by a model of two point charges lowers its level by about 0.02 eV.", "lab_check": "Nothing that this method gives for defects in this film has been checked against measurements. Against six measured amorphous oxides with Sn or Mg, HSE06's gaps were on average 31% too narrow, and HISS's and DD-PBE0's 12 and 15% off (root mean squares). What follows is of the same method in oxides of In, Ga and Zn alone. We found no measured thermodynamic level or formation energy of this defect in an amorphous film, so those and their trends with composition are unchecked. r²SCAN and HSE06 make H a shallow donor in crystalline ZnO, In₂O₃ and β-Ga₂O₃, as H or muonium is observed to be, while DD-PBE0 and HISS put its (+1/−1) level 0.3 eV under β-Ga₂O₃'s conduction edge. In dense amorphous InGaZnO₄ each method makes the lowest H⁺ stabler than the lowest H⁻ up to the conduction edge, in all eight cells, and in HSE06 no neutral atom was stable at any of 58 sites, as measured carriers and muons imply. A hydroxyl beside two trapped electrons, which was searched after that check, is stabler than the cell's lowest H⁺ at the edge in one of them in DD-PBE0 and HISS, and in none in r²SCAN or HSE06. With no bar set, H⁻'s filled level there (at the 50 or so sites where it stood out from the valence band) was on average 27% shallower in HSE06 than a measured state that grows with H but may be OH's, and 3 to 6% deeper in HISS and DD-PBE0. Five of hydrogen's harmonic wavenumbers in crystalline ZnO and In₂O₃ were 5.3% from measured ones in r²SCAN (root mean square, with the stretches' anharmonicity taken out), which just misses our bar of 5%. HSE06's gap of amorphous InGaZnO₄ is 21% under measured ones, and DD-PBE0's and HISS's are 8 to 9% over.", "cell": {"atoms": "In60 O90", "side_Å": 12.55, "film's_density_g/cm³": 7.01}, "site": "cell 6, site 60, an O that was chosen at random, apart from its cell's others", "cell's_gap_eV": {"r²SCAN": 0.96, "HSE06": 1.88, "DD-PBE0": 2.46, "HISS": 2.8, "HSE06, relaxed": 1.97}, "calculated_static_permittivity_in_the_correction": 16.6, "charges": [{"charge": "+1", "starting_structures": "57, of which 10 went to another place or bonding", "hydrogen_is": "a hydroxyl", "hydrogen": [{"nearest_O_Å": 1.02, "next_O_Å": 1.5, "between_those_O_Å": 2.5, "nearest_O's_metals": "In at 2.16 Å (6 O), In at 2.24 Å (6 O), In at 2.31 Å (6 O)", "Bader_charge_e": 0.63}], "from_the_chosen_site_Å": 2.64, "film's_change": {"furthest_move": "O by 2.21 Å", "move_over_0.5_Å": "4 O", "bonds_broken": "4 In–O", "bonds_made": "3 In–O"}, "atoms_within_3.5_Å_xyz": "H 0.00 0.00 0.00; O -0.42 0.92 -0.17; O 0.44 -1.31 0.60; O -2.20 -1.06 -0.59; In -1.51 -1.53 1.36; O 2.27 0.76 -1.32; In -0.29 2.20 1.66; In -2.31 1.09 -1.18; O -0.63 -0.21 2.74; In 0.64 2.03 -1.90; In 1.39 -0.77 2.48; In 1.99 -2.14 -0.43; O 1.77 1.38 2.15; O 0.92 -2.15 -2.19; O 1.08 3.08 -0.12; In -1.19 -2.11 -2.22; In 2.86 1.87 0.35", "H's_wavenumbers_cm⁻¹": [2616, 1190, 1164], "formation_energy_eV": {"r²SCAN": -1.52, "HSE06": -1.43, "DD-PBE0": -1.17, "HISS": -1.08, "HSE06, relaxed": -1.37}, "of_which_the_images'_correction_in_r²SCAN_eV": 0.09, "to_add_for_a_free_energy_eV": {"for its H, against 0.05 bar of H₂": {"100 °C": 0.43}}}, {"charge": "0", "searched_without": "any start from the hydroxyl beside trapped electrons, which with one electron may be a form too, and the lowest", "starting_structures": "2, of which 1 trapped their charge elsewhere in the film and 1 gave electrons to the conduction band", "no_form": "r²SCAN found none here, and the hybrids weren't tried."}, {"charge": "−1", "searched_as": "H⁻ on metal", "starting_structures": "45, of which 4 went to another place or bonding and 10 gave electrons to the conduction band", "hydrogen_is": "H on metal", "hydrogen": [{"nearest_O_Å": 2.613, "its_metals": "In at 1.80 Å (4 O), In at 2.20 Å (5 O)", "Bader_charge_e": -0.42}], "from_the_chosen_site_Å": 3.25, "film's_change": {"furthest_move": "O by 0.80 Å", "move_over_0.5_Å": "1 O", "bonds_broken": "1 In–O"}, "atoms_within_3.5_Å_xyz": "H 0.00 0.00 0.00; In 1.61 0.79 0.05; In -0.81 -1.39 1.50; O 0.33 -0.04 2.59; O -0.14 -0.97 -2.68; O -2.43 0.40 -1.58; O -1.35 -2.63 -0.14; O 2.52 -0.92 -1.37; O 2.03 1.72 -1.79; O 1.22 -2.58 1.47; O -0.24 3.11 -0.84; O 1.36 2.52 1.51; O -2.95 -0.68 1.19; O 3.09 -0.12 1.25; In -2.96 -1.42 -0.77; In -2.10 2.39 -1.44", "H's_wavenumbers_cm⁻¹": [1488, 791, 540], "highest_filled_Kohn–Sham_level_with_over_8%_on_H,_where_near_or_over_the_valence_edge_eV": {"HISS": -2.77, "HSE06, relaxed": -1.95}, "formation_energy_eV": {"r²SCAN": 1.1, "HSE06": 0.94, "DD-PBE0": 0.69, "HISS": 0.4, "HSE06, relaxed": 0.9}, "of_which_the_images'_correction_in_r²SCAN_eV": 0.09, "to_add_for_a_free_energy_eV": {"for its H, against 0.05 bar of H₂": {"100 °C": 0.29, "250 °C": 0.41}}}, {"charge": "−1", "searched_as": "a hydroxyl beside two trapped electrons", "starting_structures": "96, of which 60 gave electrons to the conduction band, 12 went to another place or bonding and 4 trapped their charge elsewhere in the film, but the structure given came from a search of the whole cell, whose runs are in that one's record", "hydrogen_is": "a hydroxyl", "hydrogen": [{"nearest_O_Å": 0.979, "next_O_Å": 1.84, "between_those_O_Å": 2.6, "nearest_O's_metals": "In at 2.10 Å (6 O), In at 2.33 Å (6 O)", "Bader_charge_e": 0.58}], "trapped_electrons": {"of_the_highest_filled_level": "In with 3 O has 23% (and gains 0.70 e), In with 5 O has 10% (and gains 0.25 e)", "closest_of_those_metals": "In–In at 2.76 Å, against 3.34 in the perfect film"}, "from_the_chosen_site_Å": 3.08, "film's_change": {"furthest_move": "O by 1.15 Å", "move_over_0.5_Å": "3 O and 1 In", "bonds_broken": "3 In–O", "bonds_made": "3 In–O"}, "atoms_within_3.5_Å_xyz": "H 0.00 0.00 0.00; O -0.92 0.34 -0.04; O 1.07 -0.84 -1.24; In -0.73 -0.23 -2.29; In -0.88 2.43 -0.29; O 0.00 -2.72 1.15; O -1.48 -2.15 -1.46; In -1.99 -2.14 0.77; O -1.62 -0.76 2.45; In 0.70 -2.87 -0.81; O -0.32 1.84 -2.52; In 0.41 -1.46 2.82; O 0.93 3.23 0.38; In 2.89 -0.14 -1.93", "H's_wavenumbers_cm⁻¹": [3467, 973, 819], "trapped_electrons'_Kohn–Sham_level_eV": {"r²SCAN": 0.16, "HSE06": -0.26, "DD-PBE0": -0.81, "HISS": -0.68, "HSE06, relaxed": -0.46}, "formation_energy_eV": {"r²SCAN": 0.28, "HSE06": 0.13, "DD-PBE0": -0.13, "HISS": -0.11, "HSE06, relaxed": 0.03}, "of_which_the_images'_correction_in_r²SCAN_eV": 0.03, "to_add_for_a_free_energy_eV": {"for its H, against 0.05 bar of H₂": {"100 °C": 0.44}}}], "level_(+1/−1)_from_the_conduction_edge_eV": {"r²SCAN": 0.9, "HSE06": 0.78, "DD-PBE0": 0.52, "HISS": 0.49, "HSE06, relaxed": 0.7}, "that_level_with_each_form_at_−1_eV": {"searched as H⁻ on metal": {"r²SCAN": 1.31, "HSE06": 1.19, "DD-PBE0": 0.93, "HISS": 0.74, "HSE06, relaxed": 1.13}, "searched as a hydroxyl beside two trapped electrons": {"r²SCAN": 0.9, "HSE06": 0.78, "DD-PBE0": 0.52, "HISS": 0.49, "HSE06, relaxed": 0.7}}, "stable_charge_at_the_conduction_edge,_before_any_hop": {"r²SCAN": "+1", "HSE06": "+1", "DD-PBE0": "+1", "HISS": "+1", "HSE06, relaxed": "+1"}, "those_methods_agree_on_it": true, "notes": ["At charge +1, the film doesn't go back once the defect is undone, but in r²SCAN stays 0.59 eV over where it began.", "In the second form at −1, in r²SCAN and HSE06, the highest filled level lies over the conduction edge or within 0.3 eV of it, so in a larger cell the band may take its electrons."], "note_on_the_runs": "A run of rough relaxations has up to four, with the time of all and the steps of the longest.", "run_times": ["rough r²SCAN relaxations of a search, in our DFT code, 60 runs (150 to 151 atoms): 65 to 1,758 s each on 4 vCPUs (AMD EPYC, Intel Xeon).", "relaxations with a learned potential, and not DFT, 2 runs (151 atoms): 7 to 8 s each on one shared H100.", "r²SCAN relaxation and single point, in our DFT code, 6 runs (150 to 151 atoms): 132 to 281 s each on 8 vCPUs (AMD EPYC, Intel Xeon).", "single points in HSE06, DD-PBE0, HISS, with the search for lower states, in our DFT code, 3 runs (151 atoms): 561 to 797 s each on 16 vCPUs (AMD EPYC, Intel Xeon).", "HSE06 relaxation and single point, in our DFT code, 3 runs (151 atoms): 323 to 492 s each on 16 vCPUs (AMD EPYC, Intel Xeon).", "r²SCAN force constants by finite differences, in our DFT code, 3 runs (151 atoms): 155 to 501 s each on 8 vCPUs (AMD EPYC, Intel Xeon).", "the molecule H₂ in each method, in our DFT code (2 atoms): 105 s on 8 vCPUs (AMD EPYC).", "single points in HSE06, DD-PBE0, HISS, with the search for lower states, in our DFT code (150 atoms): 49 s on one H100.", "HSE06 relaxation and single point, in our DFT code (150 atoms): 26 s on one H100.", "single points in r²SCAN, HSE06, DD-PBE0, HISS, with the search for lower states, in our DFT code (150 atoms): 2,131 s on 32 vCPUs (AMD EPYC).", "single points in HSE06, with the search for lower states, in our DFT code (150 atoms): 726 s on 32 vCPUs (AMD EPYC)."]}